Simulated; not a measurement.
{"formula": "CdSn2F6·6H2O", "space_group": "P-1", "property": "electric field gradients and quadrupole couplings", "method": {"name": "r²SCAN+rVV10", "program": "dft", "known_error": "In our tests on 74 crystals, 83 quadrupole couplings of various elements lay typically 10% from the measured ones, and within 25% four times in five, though small ones can be far off."}, "notes": ["The gradients are for atoms at rest. Vzz is the tensor's principal value of largest size. A coupling is the size of eQVzz/h, for the isotope's tabulated quadrupole moment Q (Stone, IAEA, INDC(NDS)-0833, 2021). A site's number counts its element's sites in the structure's order.", "Spin–orbit coupling is left out, which can move the gradients at and beside Sn. In our tests it moved some heavy elements' by next to nothing, and Bi's in Bi₂Se₃ by over half.", "Our tests had no ²H. Where water or a CH₃, NH₃ or NH₄ group turns, a measured coupling is an average, and can be far smaller.", "The remaining notes are on the crystal's structure and ground state.", "In a crystal of molecules, the gap in r²SCAN+rVV10 was typically 35 to 45% narrower than by G₀W₀ in our tests."], "caution": "Some of these results are doubtful; see the notes after them.", "values": {"sites": {"Cd": {"Vzz_1e21_V_per_m2": 4.11, "asymmetry": 0.89}, "Sn": {"Vzz_1e21_V_per_m2": -25.8, "asymmetry": 0.1}, "O1": {"Vzz_1e21_V_per_m2": -12.0, "asymmetry": 0.82, "Vzz_axis": "at 84° to the line to its nearest atom, an H", "isotope": "17O", "quadrupole_coupling_size_MHz": 7.43, "highest_NQR_line_MHz": 2.02}, "O2": {"Vzz_1e21_V_per_m2": -10.7, "asymmetry": 0.97, "Vzz_axis": "at 85° to the line to its nearest atom, an H", "isotope": "17O", "quadrupole_coupling_size_MHz": 6.61, "highest_NQR_line_MHz": 1.76}, "O3": {"Vzz_1e21_V_per_m2": -12.1, "asymmetry": 0.8, "Vzz_axis": "at 84° to the line to its nearest atom, an H", "isotope": "17O", "quadrupole_coupling_size_MHz": 7.51, "highest_NQR_line_MHz": 2.05}, "H1": {"Vzz_1e21_V_per_m2": 3.32, "asymmetry": 0.11, "isotope": "2H", "quadrupole_coupling_size_MHz": 0.23, "highest_NQR_line_MHz": 0.179}, "H2": {"Vzz_1e21_V_per_m2": 3.29, "asymmetry": 0.09, "isotope": "2H", "quadrupole_coupling_size_MHz": 0.227, "highest_NQR_line_MHz": 0.176}, "H3": {"Vzz_1e21_V_per_m2": 3.33, "asymmetry": 0.11, "isotope": "2H", "quadrupole_coupling_size_MHz": 0.23, "highest_NQR_line_MHz": 0.179}, "H4": {"Vzz_1e21_V_per_m2": 3.19, "asymmetry": 0.1, "isotope": "2H", "quadrupole_coupling_size_MHz": 0.221, "highest_NQR_line_MHz": 0.171}, "H5": {"Vzz_1e21_V_per_m2": 3.37, "asymmetry": 0.12, "isotope": "2H", "quadrupole_coupling_size_MHz": 0.233, "highest_NQR_line_MHz": 0.182}, "H6": {"Vzz_1e21_V_per_m2": 3.37, "asymmetry": 0.11, "isotope": "2H", "quadrupole_coupling_size_MHz": 0.233, "highest_NQR_line_MHz": 0.181}, "F1": {"Vzz_1e21_V_per_m2": 7.02, "asymmetry": 0.51}, "F2": {"Vzz_1e21_V_per_m2": 7.94, "asymmetry": 0.44}, "F3": {"Vzz_1e21_V_per_m2": 7.61, "asymmetry": 0.42}}}, "structure": {"cell": {"a": 6.562, "b": 7.064, "c": 7.031, "alpha": 78.27, "beta": 80.32, "gamma": 69.72}, "sites": [["Cd", "1a", 0, 0, 0], ["Sn", "2i", 0.3437, 0.3284, 0.3815], ["O", "2i", 0.1855, 0.8295, 0.2629], ["O", "2i", 0.2208, 0.7404, 0.8233], ["O", "2i", 0.2242, 0.1859, 0.8744], ["H", "2i", 0.0933, 0.7938, 0.3803], ["H", "2i", 0.1297, 0.7149, 0.7399], ["H", "2i", 0.2578, 0.264, 0.9586], ["H", "2i", 0.2583, 0.6181, 0.9243], ["H", "2i", 0.2671, 0.9076, 0.2988], ["H", "2i", 0.3632, 0.0994, 0.8163], ["F", "2i", 0.0301, 0.3004, 0.4165], ["F", "2i", 0.2993, 0.4131, 0.0884], ["F", "2i", 0.4298, 0.0341, 0.3157]], "relaxed_in": "r²SCAN+rVV10", "starting_structure": "a calculated one from the Materials Project"}, "ground_state": {"method": "r²SCAN+rVV10", "program": "dft", "energy_above_hull_meV_per_atom": 0, "magnetic_order": "none"}, "notes_on_the_results": {"notes": ["By Löwdin's projections, O1's p orbital along the axis of Vzz holds 1.92 electrons, and the two across it 1.60 each on average; O2's p orbital along the axis of Vzz holds 1.89 electrons, and the two across it 1.60 each on average; O3's p orbital along the axis of Vzz holds 1.93 electrons, and the two across it 1.60 each on average. These counts move charge from anions to cations, so they compare only between sites with like neighbours, and to about 0.03 electron. In our tests such counts followed large changes of a gradient, but not always those of about 10%.", "Where the asymmetry is near 1, Vzz's sign and axis say little."]}, "run_times": {"this_property": ["r²SCAN+rVV10 single point with electric field gradients (27 atoms, 144 k-points): 16 s on 16 vCPUs (AMD EPYC).", "r²SCAN+rVV10 single point (27 atoms, 144 k-points): 25 s on 16 vCPUs (AMD EPYC).", "Together these used 11 vCPU-minutes."]}}